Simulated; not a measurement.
{"formula": "MnInF5", "space_group": "Immm", "property": "Bader charges", "method": {"name": "r²SCAN+U (U = 1.7 eV on Mn), with Bader's analysis of the density", "program": "our DFT code", "known_error": "In our tests on over 100 crystals, our DFT code's and VASP's mean charges of an element differed by 0.01 e in the median, and by about 0.3 e at most, in perchlorates, where our DFT code's match a calculation with all the electrons."}, "notes": ["A Bader charge is not an oxidation state: in a salt it's usually smaller, and in an alloy it also counts how the atoms share the space.", "Our own script averages the atoms' charges, and gives any maximum of the density on a bond between two like atoms of a non-metal or metalloid to those atoms.", "The remaining notes are on the crystal's structure and ground state.", "In our tests on five chlorides and bromides, the gap in r²SCAN with a U was up to 1.5 eV too narrow. We have tested no fluoride, whose gap may be several eV too narrow.", "r²SCAN+U can choose the wrong magnetic order, or give one to a crystal that really has none."], "caution": "The crystal's structure or ground state is in some doubt; see the notes after the results.", "structure": {"cell": {"a": 4.033, "b": 6.655, "c": 8.089}, "sites": [["Mn", "2a", 0, 0, 0], ["In", "2c", 0.5, 0.5, 0], ["F", "2d", 0.5, 0, 0.5], ["F", "4h", 0, 0.3113, 0.5], ["F", "4i", 0, 0, 0.2436]], "relaxed_in": "r²SCAN+U (U = 1.7 eV on Mn)", "starting_structure": "a guess, made by putting other elements into a known structure and scaling its cell"}, "values": {"mean_charges_e": {"Mn": 1.68, "In": 2.24, "F": -0.78}, "mean_basin_volumes_Å3": {"Mn": 11.9, "In": 10.8, "F": 16.8}}, "ground_state": {"method": "r²SCAN+U", "program": "our DFT code", "energy_above_hull_meV_per_atom": 82, "magnetic_order": "antiferromagnetic"}, "notes_on_the_results": {"notes": ["The remaining notes are on the crystal's structure and ground state.", "Another structure of this formula, one built by analogy in space group Cmcm, lies 9 meV per atom below the crystal."]}, "run_times": {"this_property": ["Our DFT code, r²SCAN+U single point with Bader charges (14 atoms, 180 k-points, spin-polarised): 24 s on 16 vCPUs (AMD EPYC)."]}}